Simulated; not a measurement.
{"formula": "Tl2AuSbBr6", "space_group": "P1", "property": "relaxed structure and formation energy", "method": {"name": "r²SCAN+rVV10", "program": "our DFT code"}, "notes": ["The values with spin–orbit coupling rest on a further run, with no atom moved. All the others leave it out. In our tests on six compounds, our DFT code and VASP differed by 0.01 eV per atom on average in the coupling's effect on the formation energy.", "The hull is built from a list of measured and predicted phases of these elements, in the same method. Most of those were relaxed by a learned potential and then loosely by DFT, which in a few left the potential's cell as it was.", "In our tests the cohesive energies of 22 transition metals missed by 0.4 eV per atom on average, and a compound carries its elements' errors in proportion.", "Without spin–orbit coupling, which lowers free atoms of Tl, Pb, Bi and Po, the cohesive energy is too high.", "A label such as Tl1 counts that element's sites, in the structure's order.", "Our list of phases has no other structure of this formula, so none was compared.", "In our tests on compounds of Rh, Ir, Pd, Pt or Au with oxygen or a halogen, the gap in r²SCAN+rVV10 was typically 30 to 50% narrower than HSE06's, which may itself be too wide.", "With spin–orbit coupling a gap in r²SCAN+rVV10 is usually too narrow, so it needn't be nearer the real one than the gap without."], "caution": "Some of these results are doubtful; see the notes after them.", "structure": {"cell": {"a": 7.699, "b": 7.797, "c": 7.794, "alpha": 94.93, "beta": 116.72, "gamma": 120.51}, "sites": [["Tl", "1a", 0, 0, 0], ["Tl", "1a", 0.0387, 0.6407, 0.5052], ["Au", "1a", 0.3134, 0.1243, 0.8027], ["Sb", "1a", 0.4879, 0.8208, 0.2533], ["Br", "1a", 0.017, 0.1781, 0.588], ["Br", "1a", 0.0163, 0.573, 0.9258], ["Br", "1a", 0.4125, 0.0729, 0.4403], ["Br", "1a", 0.4393, 0.5838, 0.4782], ["Br", "1a", 0.6472, 0.1215, 0.0435], ["Br", "1a", 0.6377, 0.6262, 0.0942]], "relaxed_in": "r²SCAN+rVV10", "before_relaxation": {"source": "a calculated one from the Alexandria database", "space_group": "P1", "cell": {"a": 7.995, "b": 8.147, "c": 8.165, "alpha": 90.99, "beta": 118.99, "gamma": 118.86}, "sites": [["Tl", "1a", 0, 0, 0], ["Tl", "1a", 0.1513, 0.7565, 0.5629], ["Au", "1a", 0.3617, 0.1885, 0.8363], ["Sb", "1a", 0.5586, 0.893, 0.2936], ["Br", "1a", 0.0588, 0.238, 0.6286], ["Br", "1a", 0.1194, 0.6576, 0.9824], ["Br", "1a", 0.4442, 0.1126, 0.4369], ["Br", "1a", 0.5095, 0.6671, 0.5232], ["Br", "1a", 0.6899, 0.1736, 0.0626], ["Br", "1a", 0.7029, 0.6948, 0.1612]]}}, "values": {"formation_energy_eV_per_atom": -0.647, "energy_above_hull_meV_per_atom": 50, "cohesive_energy_eV_per_atom": 2.67, "band_gap_eV": 2.28, "gap_is_direct": true, "least_direct_gap_eV": 2.28, "density_g_per_cm3": 6.1, "volume_Å3_per_atom": 32.87, "magnetic_order": "none", "formation_energy_with_spin_orbit_eV_per_atom": -0.602, "band_gap_with_spin_orbit_eV": 2.11, "least_direct_gap_with_spin_orbit_eV": 2.13, "dimensions_of_bonding": 3, "is_polar": true, "nearest_neighbours_Å": {"Au–Br": 2.42, "Sb–Br": 2.66, "Tl–Au": 3.17, "Tl–Br": 3.2}, "neighbours": {"Tl1": "6 Br at 3.20 to 3.66 Å and 1 Au at 3.22 Å [1 more Br at 4.02 Å]", "Tl2": "1 Au at 3.17 Å and 4 Br at 3.24 to 3.43 Å [TlBr₄, with angles of 71 to 134°; 2 more Br at 3.65 to 3.71 Å]", "Au": "4 Br (2 at 2.42, 1 at 3.19 and 1 at 3.28 Å, the nearest two 173° apart) and 2 Tl at 3.17 and 3.22 Å [AuBr₄, all to one side, with angles of 84 to 173°]", "Sb": "6 Br at 2.66 to 3.04 Å [SbBr₆ octahedron, uneven bonds, angles 77 to 98°]", "Br1": "1 Au at 2.42 Å, 1 Sb at 2.97 Å (Au–Br–Sb 125°) and 2 Tl at 3.64 and 3.65 Å", "Br2 and Br4": "1 Sb at 2.66 to 2.67 Å and 2 Tl at 3.40 to 3.66 Å", "Br3 and Br6": "1 Sb at 2.79 to 2.81 Å, 2 Tl at 3.20 to 3.41 Å and 1 Au at 3.19 to 3.28 Å", "Br5": "1 Au at 2.42 Å, 1 Sb at 3.04 Å (Au–Br–Sb 110°) and 1 Tl at 3.43 Å"}, "lowest_mixture_of_other_formulas": [{"formula": "Tl3Sb2Br9", "space_group": "P2_1/c", "share_of_atoms": 0.7, "formation_energy_eV_per_atom": -0.811, "structure_is_by_analogy": true}, {"formula": "TlAuBr3", "space_group": "P2_1/c", "share_of_atoms": 0.25, "formation_energy_eV_per_atom": -0.519, "structure_is_by_analogy": true}, {"formula": "Au", "share_of_atoms": 0.05}], "energy_above_that_mixture_meV_per_atom": 50}, "notes_on_the_results": {"notes": ["DFT reaches this structure both by itself and after a learned potential has taken the relaxation's first steps. No distortion of lower symmetry was looked for, except any that an order of spins or orbitals brings, so the crystal may be unstable against one.", "The crystal's relaxation moved far from the starting structure.", "Through its 6 Br, Tl1 shares edges with 1 Tl and 3 Sb, and corners with 2 Tl (Tl–Br–Tl 89 to 99°) and 4 Au. Through its 4 Br, Tl2 shares edges with 1 Tl and 1 Sb, and corners with 2 Tl (Tl–Br–Tl 89 to 99°), 2 Au and 2 Sb. Through its 4 Br, Au shares corners with 6 Tl and 4 Sb. Through its 6 Br, Sb shares edges with 4 Tl, and corners with 2 Tl and 4 Au.", "The crystal's strongest bonds, judged by their lengths, formed layers before its relaxation, and now form a three-dimensional network. A bond that joins them, Au–Br, has shortened from 3.64 to 3.19 Å.", "The formation energy is relative to hcp Tl, fcc Au, rhombohedral Sb and solid Br₂.", "No moments survive from a start with parallel spins.", "The band gap is direct, at the zone-boundary point k = (−0.5, 0.5, 0.5). Here k is in the reciprocal axes of the conventional cell."], "on_the_method": {"known_error": "On compounds with a large volume per atom in our tests, it missed measured formation enthalpies by 0.06 eV per atom and volumes by 1.7% on average. Its competing phases and elements may have used any of our builds. Put on one zero, their energies agreed within 0.13 meV per atom in nine of ten, but about one magnetic run in fifty ended in another state."}}, "run_times": {"relaxation_and_ground_state": ["The learned potential PET-MAD, first guess at the structure, which DFT may not use (10 atoms): 14 s on 4 vCPUs (Intel Xeon).", "Our DFT code, r²SCAN+rVV10 single point, 2 runs (10 atoms, 3×3×3 k-mesh): 21 s and 28 s (spin-polarised) on 4 vCPUs (Intel Xeon).", "Our DFT code, r²SCAN+rVV10 single point (10 atoms, 3×3×3 k-mesh, spin-polarised): 6 s on 16 vCPUs (AMD EPYC).", "Our DFT code, r²SCAN+rVV10 relaxation, 4 runs (10 atoms): from 8 s (3×3×3 k-mesh, 2 steps) to 27 s (3×3×3 k-mesh, 10 steps) on 16 vCPUs (Intel Xeon), summing to 82 s.", "Our DFT code, r²SCAN+rVV10 single point with band energies, 2 runs (10 atoms, 3×3×3 k-mesh): 10 s (bands at 30 k-points) and 17 s (bands at 126 k-points) on 16 vCPUs (Intel Xeon).", "Our DFT code, r²SCAN+rVV10 single point with band energies (10 atoms, 3×3×3 k-mesh, bands at 15 k-points): 26 s on 4 vCPUs (Intel Xeon).", "Our DFT code, r²SCAN+rVV10+SOC single point with band energies, 2 runs (10 atoms, 3×3×3 k-mesh): 22 s (bands at 11 k-points) and 29 s (with a search for the band edges over many further k-points) on 16 vCPUs (Intel Xeon).", "Together these used 50 vCPU-minutes."]}}